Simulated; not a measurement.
{"formula": "BaCrSeO6", "space_group": "C2", "property": "altermagnetism and spin splitting", "method": {"name": "r²SCAN", "program": "dft", "known_error": "Its classing of a given order agreed with a second analysis for all 137 antiferromagnets in our tests, so it is as sure as the calculated order and structure."}, "notes": ["These values belong to the calculated collinear order, which may well not be the real one, and another order would have others.", "In the calculated order, spins are opposed in half of the Cr–Cr pairs at 4.94 Å and in all at 5.05 Å. The real crystal's pattern can be another.", "The remaining notes are on the crystal's structure and ground state.", "r²SCAN can choose the wrong magnetic order, or give one to a crystal that really has none."], "caution": "The crystal's structure or ground state is in some doubt; see the notes after the results.", "values": {"is_altermagnet": false, "largest_spin_moment_within_a_sphere_μB": 1.6}, "structure": {"cell": {"a": 5.05, "b": 8.49, "c": 5.776, "beta": 91.51}, "sites": [["Ba", "2a", 0, 0, 0], ["Cr", "2b", 0, 0.6727, 0.5], ["Se", "2b", 0, 0.3296, 0.5], ["O", "4c", 0.1106, 0.4887, 0.68], ["O", "4c", 0.183, 0.1935, 0.6797], ["O", "4c", 0.2078, 0.8007, 0.6839]], "relaxed_in": "r²SCAN", "starting_structure": "a calculated one from the Alexandria database"}, "ground_state": {"method": "r²SCAN", "program": "dft", "energy_above_hull_meV_per_atom": 149, "magnetic_order": "antiferromagnetic"}, "notes_on_the_results": {"notes": ["It isn't an altermagnet, since a translation takes one spin's atoms to the other's, which makes the two spins' bands the same at every k-point. None of the orders that were searched is one.", "The remaining notes are on the crystal's structure and ground state.", "Without a U, the gap in r²SCAN of a compound with moments on an open d shell can be several times too narrow."]}}